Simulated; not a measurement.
{"formula": "C11H11N3O7", "space_group": "P-1", "property": "orbital make-up of the electronic states", "method": {"name": "r²SCAN+rVV10, with Löwdin's projections of the states", "program": "our DFT code", "known_error": "In our tests on 61 crystals, our DFT code and VASP agreed within 0.05 eV on a centre and 1 point on a share nine times in ten, but another choice of orbitals often changes a share by 10 to 60% of itself, and typically moves a centre by 0.1 eV, or by 0.3 for an early metal's d and 0.7 for a metal's p."}, "notes": ["Our DFT code projects the states on free atoms' orbitals, made orthogonal by Löwdin's method, and our own script averages over energy, so counts and shares are approximate.", "A shell's centre is the mean energy of the middle 80% of its filled states, over all its element's atoms, and its marks are the means around their 10% and 90% points. Its count includes its share of the bonds, so a formally empty shell has one too.", "Energies are from the valence-band top, and states are counted down to −12 eV. A shell may have gaps between its marks, so its centre is a mean and needn't be a level. Weight in a distant band can pull a mark far out, and the centre too.", "The shares of the highest filled and the lowest empty state are means over any states that are degenerate with them. Those within 0.3 eV can differ, since a flatter band nearby can outweigh that state.", "The rest of the states lies in shells that aren't named, such as most elements' outer s, or in no orbital, as between the atoms.", "The remaining notes are on the crystal's structure and ground state.", "In a crystal of molecules, the gap in r²SCAN+rVV10 was typically 35 to 45% narrower than by G₀W₀ in our tests."], "caution": "Some of these results are doubtful; see the notes after them.", "values": {"filled_shells": {"C 2p": {"electrons_per_atom": 2.4, "centre_eV": -5.27, "lower_mark_eV": -9.6, "upper_mark_eV": -1.1}, "H 1s": {"electrons_per_atom": 0.6, "centre_eV": -6.3, "lower_mark_eV": -10.2, "upper_mark_eV": -3.1}, "O 2p": {"electrons_per_atom": 4.6, "centre_eV": -3.72, "lower_mark_eV": -8.1, "upper_mark_eV": -1.0}, "N 2p": {"electrons_per_atom": 3.8, "centre_eV": -4.32, "lower_mark_eV": -9.6, "upper_mark_eV": -0.5}}, "shares_within_0.3_eV_of_the_valence_band_top_percent": {"N 2p": 51, "C 2p": 20, "O 2p": 9, "H 1s": 5, "the rest": 14}, "shares_within_0.3_eV_of_the_conduction_band_bottom_percent": {"C 2p": 63, "O 2p": 21, "N 2p": 11, "H 1s": 1, "the rest": 4}, "shares_of_the_highest_filled_state_percent": {"N 2p": 49, "C 2p": 21, "O 2p": 11, "H 1s": 5, "the rest": 14}, "shares_of_the_lowest_empty_state_percent": {"C 2p": 63, "O 2p": 21, "N 2p": 10, "H 1s": 1, "the rest": 5}}, "structure": {"cell": {"a": 4.883, "b": 9.974, "c": 12.72, "alpha": 93.43, "beta": 101.84, "gamma": 95.11}, "sites": [["C", "2i", 0.06, 0.2709, 0.3675], ["C", "2i", 0.121, 0.728, 0.5513], ["C", "2i", 0.0984, 0.3172, 0.7809], ["C", "2i", 0.1583, 0.052, 0.8828], ["C", "2i", 0.1888, 0.1557, 0.3473], ["C", "2i", 0.251, 0.3772, 0.2429], ["C", "2i", 0.2421, 0.204, 0.7424], ["C", "2i", 0.2705, 0.0868, 0.7881], ["C", "2i", 0.2815, 0.3967, 0.8785], ["C", "2i", 0.3723, 0.2605, 0.2199], ["C", "2i", 0.3919, 0.232, 0.6536], ["H", "2i", 0.0965, 0.7184, 0.1956], ["H", "2i", 0.0502, 0.388, 0.7189], ["H", "2i", 0.1164, 0.9095, 0.9735], ["H", "2i", 0.165, 0.0678, 0.3921], ["H", "2i", 0.218, 0.5378, 0.5821], ["H", "2i", 0.2808, 0.4671, 0.2012], ["H", "2i", 0.2855, 0.5425, 0.985], ["H", "2i", 0.3682, 0.6141, 0.4821], ["H", "2i", 0.363, 0.8438, 0.4324], ["H", "2i", 0.3885, 0.0122, 0.7569], ["H", "2i", 0.4965, 0.2559, 0.1582], ["O", "2i", 0.0344, 0.1287, 0.932], ["O", "2i", 0.1484, 0.8296, 0.5005], ["O", "2i", 0.157, 0.4919, 0.9187], ["O", "2i", 0.2068, 0.9297, 0.9106], ["O", "2i", 0.4086, 0.3454, 0.62], ["O", "2i", 0.491, 0.87, 0.3803], ["O", "2i", 0.4744, 0.6254, 0.0851], ["N", "2i", 0.0915, 0.382, 0.3158], ["N", "2i", 0.2455, 0.6172, 0.538], ["N", "2i", 0.3428, 0.1503, 0.2722]], "relaxed_in": "r²SCAN+rVV10", "starting_structure": "a measured one from the Crystallography Open Database"}, "ground_state": {"method": "r²SCAN+rVV10", "program": "our DFT code", "energy_above_hull_meV_per_atom": 204, "magnetic_order": "none"}, "notes_on_the_results": {"notes": ["What a shell has below the lowest energy that is counted, as in the 2s bands of N, O and F, is left out, so its count can be short. That limit may run through a band here, so the marks and centres of H 1s may depend on it.", "The remaining notes are on the crystal's structure and ground state.", "Its volume ends 7% smaller than in the measured structure from which it began. The calculation leaves out thermal and zero-point expansion."]}, "run_times": {"this_property": ["Our DFT code, r²SCAN+rVV10 single point with density of states (64 atoms, 54 k-points, 360-point k-mesh for the density of states): 4.5 min on 16 vCPUs (Intel Xeon)."]}}